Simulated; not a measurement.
{"formula": "Nb2VFe3", "space_group": "P6_3/mmc", "property": "Bader charges", "method": {"name": "r²SCAN, with Bader's analysis of the density", "program": "our DFT code", "known_error": "In our tests on over 100 crystals, our DFT code's and VASP's mean charges of an element differed by 0.01 e in the median, and by about 0.3 e at most, in perchlorates, where our DFT code's match a calculation with all the electrons."}, "notes": ["A Bader charge is not an oxidation state: in a salt it's usually smaller, and in an alloy it also counts how the atoms share the space.", "Our own script averages the atoms' charges, and gives any maximum of the density on a bond between two like atoms of a non-metal or metalloid to those atoms.", "Electrons between the atoms, as in an electride, count as an atom's unless the density has a maximum there.", "The remaining notes are on the crystal's structure and ground state.", "r²SCAN can give a metal moments that are too large, or that the real one lacks, and can choose the wrong order."], "structure": {"cell": {"a": 4.881, "c": 8.089}, "sites": [["Nb", "4f", "1/3", "2/3", 0.0611], ["V", "2a", 0, 0, 0], ["Fe", "6h", 0.8311, 0.6622, 0.25]], "relaxed_in": "r²SCAN", "starting_structure": "a calculated one from the Open Quantum Materials Database"}, "values": {"mean_charges_e": {"Nb": 0.69, "V": 0.45, "Fe": -0.61}, "mean_basin_volumes_Å3": {"Nb": 15.5, "V": 11.5, "Fe": 13.7}}, "ground_state": {"method": "r²SCAN", "program": "our DFT code", "energy_above_hull_meV_per_atom": 0, "magnetic_order": "antiferromagnetic"}, "run_times": {"this_property": ["Our DFT code, r²SCAN single point with Bader charges (12 atoms, 600 k-points, spin-polarised): 44 s on 16 vCPUs (AMD EPYC)."]}}